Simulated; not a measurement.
{"formula": "NaLa2AgSe4", "space_group": "P2/m", "property": "effective masses", "method": {"name": "r²SCAN+rVV10 without spin–orbit coupling or phonons, as the bare bands' conductivity masses, averaged over each edge's carriers at 300 K", "program": "The DFT code and BoltzTraP2 26.3.1", "known_error": "In our tests against HSE06 with spin–orbit coupling, r²SCAN's mean masses were 8% off for the electrons of 12 semiconductors and 13% off for the holes of nine, which were mostly too light."}, "notes": ["A carrier's mass is the harmonic mean over directions.", "The distance to the next band is the least at one k-point, among the states within 0.1 eV of the edge.", "Coordinates of k are in the reciprocal axes of the conventional cell.", "The remaining notes are on the crystal's structure and ground state.", "r²SCAN+rVV10 puts Cu's and Ag's filled d levels too high, so such a compound's gap is typically 0.6 to 1.1 eV too narrow, and can close."], "structure": {"cell": {"a": 6.992, "b": 4.355, "c": 7.549, "beta": 111.56}, "sites": [["Na", "1a", 0, 0, 0], ["Ag", "1f", 0, 0.5, 0.5], ["La", "1e", 0.5, 0.5, 0], ["La", "1g", 0.5, 0, 0.5], ["Se", "2m", 0.245, 0, 0.7455], ["Se", "2n", 0.2503, 0.5, 0.2492]], "relaxed_in": "r²SCAN+rVV10", "starting_structure": "a calculated one from the Alexandria database"}, "values": {"electron_mass_mₑ": 0.74, "electron_masses_by_direction_mₑ": {"at 11° from [101]": 0.66, "along b": 0.72, "at 6° from [10−1]": 0.86}, "electron_density_of_states_mass_mₑ": 1.2, "effective_density_of_conduction_states_at_300_K_per_cm3": 3.5e+19, "conduction_bottom_at": "Γ", "distance_to_the_next_conduction_band_eV": 0.02, "hole_mass_mₑ": 0.64, "hole_masses_by_direction_mₑ": {"at 18° from the normal to the bc plane": 0.57, "along b": 0.61, "at 18° from c": 0.78}, "hole_density_of_states_mass_mₑ": 2.3, "effective_density_of_valence_states_at_300_K_per_cm3": 8.9e+19, "valence_top_at": "zone-boundary point k = (0, 0, 0.5)", "distance_to_the_next_valence_band_eV": 0.13}, "ground_state": {"method": "r²SCAN+rVV10", "program": "dft", "energy_above_hull_meV_per_atom": 56, "magnetic_order": "none"}, "run_times": {"this_property": ["r²SCAN+rVV10 single point with band energies (8 atoms, 48 k-points, bands at 72 k-points): 20 s on 4 vCPUs (Intel Xeon).", "r²SCAN+rVV10 single point with band energies, 4 runs (8 atoms, 48 k-points): from 6 s (bands at 286 k-points) to 24 s (bands at 320 k-points) on 16 vCPUs, summing to 59 s.", "BoltzTraP2, band interpolation and Boltzmann transport (8 atoms, 4 bands, 578 irreducible k-points): 9 s on 4 vCPUs (AMD EPYC).", "Together these used 18 vCPU-minutes."]}}